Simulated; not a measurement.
{"material": "amorphous SiO₂/largely crystalline HfO₂ with an oxide layer of 75% Pm and 25% Ce", "family": "dipole layers between amorphous silica and largely crystalline hafnia", "design": {"dopant": "Ce", "codopant": "Pm", "share": 75}, "added_cations_1e14_per_cm2": {"Ce": 1.81, "Pm": 5.44}, "method": "Learned potentials made this structure. NEP89 quenched the two films, and PET-MAD relaxed them, and then, with every mass set to 25 u, melted the middle of the stack at 5000 K, held it at 3200 K for 4.5 ps, cooled it to 1400 K in 9 ps and then to 100 K, and relaxed it. r²SCAN in our DFT code at 500 eV (PAW, Γ point, dipole correction) then relaxed it for up to 12 steps, towards 0.12 eV/Å. Atoms tagged 0 stayed where the potentials put them, and those tagged 2 moved as one body. The undoped stacks' and crystalline oxides' values were calculated beforehand in our DFT code, with the same PAW files. A threshold shift is the vacuum step of a blank, which is the same stack with a layer of HfO₂, less this stack's. The learned potential is poor for open 4f shells, so it melted La in place of Pm, and only the DFT relaxation tells the two apart. There Pm is trivalent, with its 4f electrons held in the core, so their levels are left out of the gap.", "check_against_measurements": "This method missed its check: for six elements, differences between mean shifts were 0.32 V off, where 0.25 was allowed and predicting no change gives 0.44. That supports a large change's direction, and not its size. The other quantities are unchecked. No measured shift was compared for Ce. No measured shift was compared for Pm.", "limits": "There is no silicon channel, gate metal or fixed charge, and the layer was put at the interface by hand. The potentials have no explicit long-range electrostatics. PET-MAD's energies favour large dipoles more than r²SCAN's do, so it probably exaggerates differences between layers. The slab's free faces can set its gap. The melt's height is fixed by an assumed volume for each oxide, which the added thickness mostly repeats.", "note": "This is one small glass. Its step scatters from glass to glass by 0.6 to 1.2 V, depending on the layer, so only the mean of many is a prediction. A state's shares are as our DFT code divides it among the atoms, and another division would give other shares.", "caution": "Some of these results are doubtful; see the notes after them.", "zero_of_the_shifts": "The blank only adds HfO₂ to HfO₂, which should shift nothing, yet its vacuum step lies 0.26 ± 0.05 V from that of the stack with no layer, for an unknown cause. So the zero of these shifts is unsure by about that much, and those from the blank were mostly more negative than the measured ones.", "threshold_shift_of_all_cells_V": {"mean": -0.546, "standard_error": 0.064, "cells": 127, "mean_from_the_stack_with_no_layer": -0.279}, "r2SCAN": {"vacuum_step_hafnia_less_silica_eV": -0.212, "slab_gap_eV": 0.943, "highest_filled_state_shares": {"O": 0.93, "Si": 0.0, "Hf": 0.06, "Ce": 0.0, "Pm": 0.0}, "lowest_empty_state_shares": {"O": 0.05, "Si": 0.0, "Hf": 0.0, "Ce": 0.95, "Pm": 0.0}, "threshold_shift_V": -0.242, "largest_force_left_eV_per_angstrom": 0.144, "dopants": {"Ce": {"effective_coordination_number": 5.07, "oxygen_bond_angstrom": 2.242, "share_of_its_oxygens_on_Si": 0.7, "share_of_its_oxygens_on_Hf": 0.3}, "Pm": {"effective_coordination_number": 5.62, "oxygen_bond_angstrom": 2.372, "share_of_its_oxygens_on_Si": 0.54, "share_of_its_oxygens_on_Hf": 0.57}}, "Si_O_Si_bridges": 39, "oxygens_on_one_Si": 18, "O_O_bonds": 0}, "structure_from_the_learned_potentials": {"cell_angstrom": [10.5, 10.5, 30.0], "elements": "O O Si Si Si O O O Si O O Si O O Si O Si O Si Si O O O O O Si O Si O O O O Si O Si Si O O Si O O O O Si O O O O O O Si O O Si O O O O O O Si O Si O Si Si O O O Si Si O O O O O O O Hf O O Hf O Hf O Hf Hf O Hf O Hf Hf O O Hf O O O Hf O O O O O O Hf O O Hf O O Hf O O Hf O Hf O Hf O Hf Hf Hf O Hf O Hf O O O Hf O O O O O O O O O Hf O O Hf O O O O O O O O Ce Pm Pm O O O O Pm O Pm Ce Pm Pm", "tags": "111000111001100110111010000111100000001000100111101011110011111010111000221111211121221112211211222122211221112111112111122122111212121122111112111111111111111111111", "positions_angstrom": [[2.21, 7.56, 11.744], [9.528, 0.519, 10.892], [0.997, 6.551, 11.235], [5.177, 0.056, 7.018], [10.236, 8.836, 7.403], [8.065, 0.122, 8.717], [3.26, 1.328, 17.502], [2.11, 9.693, 10.176], [5.437, 10.227, 12.425], [1.141, 4.42, 7.797], [4.697, 5.555, 5.837], [9.216, 9.151, 15.88], [4.78, 0.701, 13.527], [2.021, 5.082, 5.432], [1.091, 3.98, 6.231], [2.017, 10.046, 12.728], [2.684, 9.122, 11.631], [6.965, 6.523, 6.98], [9.013, 9.936, 9.795], [4.772, 4.093, 9.454], [1.227, 6.319, 9.642], [5.476, 10.496, 8.58], [8.181, 6.746, 9.421], [4.266, 1.364, 6.618], [8.49, 2.088, 6.988], [3.159, 6.142, 5.963], [2.283, 10.496, 5.647], [5.164, 1.03, 9.832], [1.181, 5.267, 12.151], [1.133, 1.844, 10.47], [5.281, 4.79, 10.793], [9.384, 10.019, 6.608], [2.674, 8.983, 6.161], [4.204, 9.258, 6.738], [2.622, 1.268, 6.631], [8.585, 3.684, 6.644], [8.774, 4.814, 7.824], [2.877, 6.382, 7.55], [2.184, 0.774, 9.784], [6.706, 0.15, 6.411], [2.934, 7.616, 5.279], [1.292, 8.655, 6.992], [0.992, 1.908, 16.353], [8.154, 0.487, 7.139], [1.854, 2.555, 6.052], [8.241, 8.928, 10.795], [3.184, 4.443, 9.306], [6.717, 9.502, 13.131], [5.359, 2.562, 9.394], [9.471, 7.399, 7.211], [8.211, 3.107, 12.836], [7.084, 4.106, 6.053], [9.19, 3.054, 11.479], [10.326, 1.875, 11.454], [6.023, 0.545, 11.112], [7.593, 6.754, 12.139], [10.009, 3.853, 5.798], [5.543, 4.683, 8.201], [4.325, 9.154, 11.825], [10.054, 7.266, 11.332], [8.459, 7.264, 10.939], [6.755, 3.743, 12.617], [3.305, 8.849, 15.589], [2.164, 1.002, 8.19], [5.286, 4.406, 12.371], [2.068, 5.464, 8.613], [0.226, 1.551, 12.969], [3.631, 1.138, 10.403], [8.025, 1.539, 13.328], [8.352, 6.4, 7.843], [6.032, 5.204, 6.727], [10.206, 9.215, 8.984], [9.376, 3.3, 23.077], [1.87, 10.161, 22.458], [2.166, 1.788, 20.841], [4.635, 1.198, 21.035], [0.161, 8.619, 20.359], [6.886, 2.603, 15.72], [3.313, 8.561, 22.906], [4.824, 3.612, 20.098], [10.137, 5.168, 21.077], [5.858, 4.072, 16.674], [9.955, 8.645, 24.721], [5.911, 3.71, 21.915], [1.901, 1.566, 24.383], [3.082, 1.525, 22.72], [6.236, 7.41, 20.68], [4.957, 5.711, 21.728], [7.645, 2.24, 18.913], [4.13, 3.343, 22.872], [8.688, 1.382, 22.872], [0.979, 6.81, 20.548], [8.404, 1.234, 17.482], [6.812, 4.717, 23.617], [6.071, 10.412, 21.712], [7.607, 8.93, 21.172], [9.767, 6.995, 22.835], [7.214, 7.708, 24.648], [5.938, 6.581, 23.696], [9.052, 8.27, 14.512], [9.881, 10.136, 22.581], [1.506, 3.517, 22.583], [1.982, 8.613, 24.536], [6.793, 2.04, 22.46], [4.043, 4.618, 17.556], [0.627, 6.887, 24.296], [1.724, 6.777, 22.598], [2.308, 5.064, 20.868], [8.68, 5.212, 19.388], [2.328, 6.78, 18.922], [1.893, 4.992, 24.606], [3.852, 1.887, 19.39], [4.898, 8.887, 15.427], [5.051, 5.795, 13.192], [0.778, 0.059, 20.707], [5.686, 1.937, 18.232], [8.721, 5.205, 22.837], [0.143, 0.337, 18.792], [0.721, 3.347, 20.533], [3.954, 3.538, 12.74], [3.63, 8.53, 19.195], [3.024, 5.138, 22.897], [0.513, 3.349, 24.277], [6.318, 5.631, 15.762], [8.383, 8.504, 23.243], [9.897, 1.384, 24.564], [1.562, 0.131, 17.364], [10.154, 1.702, 21.245], [4.902, 6.823, 19.201], [7.38, 10.298, 23.24], [3.775, 5.204, 19.465], [9.917, 5.175, 24.618], [4.102, 2.914, 15.595], [5.398, 8.353, 22.459], [7.423, 6.752, 22.269], [2.892, 8.118, 20.983], [3.943, 6.728, 23.958], [4.309, 10.485, 23.144], [0.131, 8.998, 16.716], [7.617, 4.398, 20.989], [2.517, 3.267, 16.794], [5.376, 9.226, 19.934], [9.599, 3.334, 19.199], [0.689, 10.234, 24.17], [7.326, 4.217, 18.135], [2.872, 8.752, 17.237], [7.492, 0.814, 20.266], [2.656, 10.344, 15.396], [2.56, 10.284, 19.329], [9.335, 0.14, 15.174], [1.659, 4.772, 15.79], [7.951, 8.939, 16.828], [9.094, 2.302, 15.642], [1.156, 6.794, 16.905], [5.344, 0.826, 15.937], [10.314, 6.257, 18.771], [2.556, 7.55, 14.99], [8.995, 3.768, 14.101], [7.699, 6.975, 19.385], [2.775, 5.525, 13.711], [2.213, 3.41, 18.89], [6.631, 7.236, 14.234], [8.871, 10.078, 13.054], [8.583, 9.341, 19.042], [2.6, 1.551, 13.556]]}, "structure_after_r2SCAN": {"cell_angstrom": [10.5, 10.5, 30.0], "elements": "O O Si Si Si O O O Si O O Si O O Si O Si O Si Si O O O O O Si O Si O O O O Si O Si Si O O Si O O O O Si O O O O O O Si O O Si O O O O O O Si O Si O Si Si O O O Si Si O O O O O O O Hf O O Hf O Hf O Hf Hf O Hf O Hf Hf O O Hf O O O Hf O O O O O O Hf O O Hf O O Hf O O Hf O Hf O Hf O Hf Hf Hf O Hf O Hf O O O Hf O O O O O O O O O Hf O O Hf O O O O O O O O Ce Pm Pm O O O O Pm O Pm Ce Pm Pm", "tags": "111000111001100110111010000111100000001000100111101011110011111010111000221111211121221112211211222122211221112111112111122122111212121122111112111111111111111111111", "positions_angstrom": [[2.201, 7.496, 11.724], [9.573, 0.383, 10.997], [0.972, 6.509, 11.249], [5.177, 0.056, 7.018], [10.236, 8.836, 7.403], [8.065, 0.122, 8.717], [3.412, 1.159, 17.477], [2.132, 9.627, 10.12], [5.418, 10.132, 12.374], [1.141, 4.42, 7.797], [4.697, 5.555, 5.837], [9.304, 8.974, 15.886], [4.808, 0.605, 13.486], [2.021, 5.082, 5.432], [1.091, 3.98, 6.231], [1.931, 9.974, 12.673], [2.642, 9.062, 11.602], [6.965, 6.523, 6.98], [9.011, 9.923, 9.801], [4.767, 4.094, 9.457], [1.192, 6.277, 9.651], [5.476, 10.496, 8.58], [8.162, 6.701, 9.422], [4.266, 1.364, 6.618], [8.49, 2.088, 6.988], [3.159, 6.142, 5.963], [2.283, 10.496, 5.647], [5.155, 1.016, 9.838], [1.116, 5.243, 12.19], [1.098, 1.75, 10.447], [5.254, 4.774, 10.821], [9.384, 10.019, 6.608], [2.674, 8.983, 6.161], [4.204, 9.258, 6.738], [2.622, 1.268, 6.631], [8.585, 3.684, 6.644], [8.774, 4.814, 7.824], [2.877, 6.382, 7.55], [2.184, 0.718, 9.777], [6.706, 0.15, 6.411], [2.934, 7.616, 5.279], [1.292, 8.655, 6.992], [1.076, 1.696, 16.322], [8.154, 0.487, 7.139], [1.854, 2.555, 6.052], [8.199, 8.884, 10.744], [3.182, 4.451, 9.305], [6.678, 9.334, 13.059], [5.338, 2.554, 9.412], [9.471, 7.399, 7.211], [8.118, 2.918, 12.738], [7.084, 4.106, 6.053], [9.119, 2.892, 11.407], [10.346, 1.802, 11.495], [6.024, 0.475, 11.092], [7.574, 6.749, 12.144], [10.009, 3.853, 5.798], [5.543, 4.683, 8.201], [4.288, 9.088, 11.792], [10.03, 7.262, 11.338], [8.437, 7.222, 10.926], [6.619, 3.444, 12.522], [3.463, 8.672, 15.518], [2.164, 1.002, 8.19], [5.205, 4.251, 12.361], [2.068, 5.464, 8.613], [0.338, 1.691, 13.014], [3.623, 1.093, 10.412], [8.095, 1.334, 13.259], [8.352, 6.4, 7.843], [6.032, 5.204, 6.727], [10.206, 9.215, 8.984], [9.635, 3.085, 23.024], [2.129, 9.946, 22.405], [2.437, 1.578, 20.754], [4.896, 0.96, 20.931], [0.389, 8.383, 20.34], [6.87, 2.47, 15.611], [3.572, 8.346, 22.854], [5.055, 3.462, 20.038], [10.408, 4.967, 21.016], [6.222, 4.009, 16.686], [10.213, 8.43, 24.669], [6.175, 3.528, 21.868], [2.16, 1.351, 24.33], [3.34, 1.31, 22.667], [6.455, 7.144, 20.635], [5.254, 5.506, 21.747], [7.966, 1.989, 18.815], [4.389, 3.128, 22.82], [8.946, 1.167, 22.82], [1.241, 6.594, 20.507], [8.716, 1.243, 17.234], [7.07, 4.502, 23.565], [6.329, 10.172, 21.644], [7.822, 8.69, 21.143], [10.026, 6.78, 22.783], [7.472, 7.493, 24.595], [6.197, 6.366, 23.644], [8.878, 8.087, 14.555], [10.14, 9.921, 22.529], [1.764, 3.302, 22.531], [2.24, 8.398, 24.484], [7.08, 1.805, 22.253], [4.296, 4.27, 17.388], [0.886, 6.672, 24.244], [1.983, 6.561, 22.545], [2.587, 4.87, 20.808], [8.966, 5.009, 19.354], [2.562, 6.571, 18.826], [2.152, 4.777, 24.553], [4.174, 1.737, 19.316], [5.059, 8.771, 15.346], [5.044, 5.564, 13.323], [1.035, -0.165, 20.645], [5.943, 1.737, 18.158], [8.979, 4.989, 22.785], [0.28, 0.05, 18.736], [0.986, 3.131, 20.507], [3.816, 3.448, 12.642], [3.864, 8.299, 19.134], [3.283, 4.922, 22.845], [0.772, 3.134, 24.225], [6.709, 5.575, 15.787], [8.642, 8.289, 23.19], [10.155, 1.169, 24.512], [1.726, -0.086, 17.324], [10.435, 1.479, 21.209], [5.126, 6.543, 19.139], [7.639, 10.083, 23.188], [3.934, 4.959, 19.285], [10.176, 4.96, 24.565], [3.792, 2.545, 15.294], [5.656, 8.137, 22.407], [7.685, 6.546, 22.228], [3.142, 7.888, 20.92], [4.201, 6.513, 23.905], [4.567, 10.27, 23.092], [0.292, 8.728, 16.55], [7.866, 4.24, 20.95], [2.545, 3.073, 16.718], [5.596, 8.964, 19.884], [9.83, 3.093, 19.204], [0.947, 10.019, 24.118], [7.637, 4.01, 18.097], [3.045, 8.535, 17.155], [7.806, 0.483, 20.057], [2.8, 10.163, 15.339], [2.711, 9.997, 19.245], [9.466, -0.104, 15.043], [1.756, 4.682, 15.778], [8.159, 8.918, 16.976], [9.238, 2.109, 15.404], [1.377, 6.678, 16.89], [5.225, 0.813, 15.835], [10.568, 6.058, 18.68], [2.759, 7.347, 14.911], [8.872, 3.656, 13.974], [7.964, 6.757, 19.37], [2.728, 5.346, 13.702], [2.414, 3.277, 18.829], [6.556, 7.095, 14.193], [8.79, 9.776, 13.027], [8.862, 9.012, 19.13], [2.649, 1.431, 13.525]]}, "notes_on_the_results": {"known_limit": "Where our DFT code holds a lanthanide's 4f shell in the core, it uses pslibrary's PAW files with an added f projector. That projector was set by agreement with VASP, so a repeat in VASP isn't wholly independent. "}, "run_times": ["melt and quench of 2 cells with the learned potential PET-MAD, 64 runs (165 atoms): 2,588 to 6,067 s each on 4 vCPUs (AMD EPYC, Intel Xeon).", "r²SCAN relaxation in our DFT code, 128 runs (165 atoms): 529 to 2,604 s each on 16 vCPUs (AMD EPYC, Intel Xeon).", "HSE06 single point in our DFT code, 4 runs (165 atoms): 817 to 1,322 s each on 16 vCPUs (AMD EPYC, Intel Xeon)."]}